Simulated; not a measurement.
{"formula": "La3Cu3Sb4", "space_group": "I-43d", "property": "Seebeck coefficient against doping and temperature", "of": {"carriers": "electrons"}, "method": {"name": "Boltzmann equation at a constant relaxation time, on r²SCAN's bands with spin–orbit coupling", "program": "The DFT code and BoltzTraP2 26.3.1", "known_error": "In our tests on 18 doped crystals with gaps under 1 eV in r²SCAN, it missed 76 measured coefficients by 24 μV/K in the median, and nine in ten by under 100."}, "notes": ["BoltzTraP2 interpolated the bands from 43 k-points that symmetry leaves distinct, and misses further points near the edges by about 2 meV.", "The undoped values hang on the gap, and the coefficient above all on the assumption that electrons and holes have the same relaxation time. At 300 K they hold only for a perfect crystal, since a real one's defects can outnumber so few carriers.", "Each mass is that of one parabolic band with as many electrons and the same conductivity or Seebeck coefficient. Those are of the electrons alone, and count the undoped crystal's own among them.", "While one sign of carrier conducts, the coefficient depends on how the relaxation time changes with energy, and not on its length. The second set of values has scattering in proportion to the density of states, which in doped crystals missed measurements by more, nearly always falling short, and sometimes had the wrong sign.", "Doping only moves the Fermi level in the static crystal's bands, which is crude at 10²¹ per cm³. Phonon drag and polarons are left out, and whether the crystal can be so doped or so heated isn't calculated."], "caution": "Some of these results are doubtful; see the notes after them.", "structure": {"cell": {"a": 9.888}, "sites": [["La", "12a", 0.375, 0, 0.25], ["Cu", "12b", 0.875, 0, 0.25], ["Sb", "16c", 0.0779, 0.0779, 0.0779]], "relaxed_in": "r²SCAN", "starting_structure": "a calculated one from the Materials Project"}, "values": {"net_doping_per_cm3": [1e+18, 1e+19, 1e+20, 1e+21], "seebeck_coefficient_microvolt_per_K": {"300 K": [-384, -197, -64, -30], "600 K": [-186, -258, -121, -55], "900 K": [-105, -156, -166, -76]}, "seebeck_coefficient_with_scattering_by_density_of_states_microvolt_per_K": {"300 K": [-328, -146, -26, 12], "600 K": [-280, -215, -60, 20], "900 K": [-196, -190, -93, 19]}, "conductivity_over_relaxation_time_1e18_per_ohm_m_s": {"300 K": [0.097, 0.94, 7.7, 35], "600 K": [0.36, 0.9, 7.1, 34], "900 K": [1.5, 1.7, 6.2, 33]}, "undoped_seebeck_coefficient_microvolt_per_K": {"300 K": -248, "600 K": -143, "900 K": -98}, "undoped_seebeck_coefficient_with_scattering_by_density_of_states_microvolt_per_K": {"300 K": -525, "600 K": -283, "900 K": -196}, "undoped_conductivity_over_relaxation_time_1e18_per_ohm_m_s": {"300 K": 0.0064, "600 K": 0.33, "900 K": 1.5}, "undoped_carriers_of_each_sign_per_cm3": {"300 K": 4.8e+16, "600 K": 2.9e+18, "900 K": 1.5e+19}, "fermi_level_above_the_conduction_band_bottom_eV": {"300 K": [-0.05, 0.02, 0.16, 0.46], "600 K": [-0.1, -0.03, 0.13, 0.45], "900 K": [-0.08, -0.06, 0.1, 0.42]}, "conductivity_mass_in_electron_masses": {"300 K": [0.29, 0.3, 0.36, 0.81], "600 K": [0.34, 0.34, 0.4, 0.82], "900 K": [0.41, 0.41, 0.46, 0.86]}, "seebeck_mass_in_electron_masses": {"300 K": [0.43, 0.44, 0.47, 1.0], "600 K": [0.46, 0.46, 0.49, 0.93], "900 K": [0.51, 0.51, 0.54, 0.88]}, "highest_power_factor_over_relaxation_time_1e10_W_per_m_K2_s": {"300 K": 4.0, "600 K": 11, "900 K": 19}, "doping_at_that_power_factor_per_cm3": {"300 K": 2e+19, "600 K": 1e+21, "900 K": 9e+20}, "seebeck_coefficient_at_that_power_factor_microvolt_per_K": {"300 K": -135, "600 K": -55, "900 K": -79}, "with_a_coefficient_of_at_least_100_microvolt_per_K": {"highest_power_factor_over_relaxation_time_1e10_W_per_m_K2_s": {"600 K": 10, "900 K": 19}, "doping_at_that_power_factor_per_cm3": {"600 K": 7e+19, "900 K": 3e+20}, "seebeck_coefficient_at_that_power_factor_microvolt_per_K": {"600 K": -139, "900 K": -117}}, "gap_of_these_bands_eV": 0.32}, "ground_state": {"method": "r²SCAN", "program": "dft", "energy_above_hull_meV_per_atom": 0, "magnetic_order": "none"}, "notes_on_the_results": {"notes": ["The undoped crystal's own electrons and holes change the coefficient by 10 μV/K or more up to 10¹⁹ per cm³ at 600 K and up to 10¹⁹ at 900 K, and the second set's often at heavier doping and lower temperature too. Those values hang on the gap, and on giving electrons and holes the same relaxation time. r²SCAN usually makes a gap too narrow. HSE06 gives these bands a gap of 0.40 eV.", "The bands have a gap of 0.32 eV, against a gap of 0.42 eV without spin–orbit coupling. r²SCAN puts empty f bands too low and filled ones too high, so these results would be unreliable if the narrow f bands of La lay near a band edge, which this calculation doesn't tell.", "Within 0.3 eV of their bottom, the conduction bands have minima at Γ (one valley, shared by 2 bands).", "The highest power factor is sought among the dopings of 10¹⁷ to 10²¹ per cm³ that give the coefficient the carriers' own sign, and leave the Fermi level within 0.5 eV of the gap. At 600 K it is still rising at one of those limits. At 600 and 900 K its coefficient is under 100 μV/K in size, so the carriers' own conduction of heat would leave a poor thermoelectric.", "The remaining notes are on the crystal's structure and ground state.", "The ground state's band edges weren't searched for again with spin–orbit coupling, so its gap with that may be too wide.", "In r²SCAN, a gap as narrow as this crystal's is often half the real one, or less."]}, "run_times": {"this_property": ["r²SCAN+SOC single point with band energies, 3 runs (20 atoms, 4×4×4 k-mesh): from 50 s (bands at 10 k-points) to 1.9 min (bands at 41 k-points) on 16 vCPUs (AMD EPYC), summing to 3.6 min.", "BoltzTraP2, band interpolation and Boltzmann transport (20 atoms, 30 bands, 43 irreducible k-points): 5 s on 4 vCPUs (Intel Xeon).", "BoltzTraP2, band interpolation and search for valleys (20 atoms, 30 bands, 43 irreducible k-points): 2 s on 4 vCPUs (Intel Xeon).", "Together these used 59 vCPU-minutes."]}}